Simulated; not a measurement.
{"series": "The Ir–Nb system: Hall coefficients", "what_changes": "the structure, and the share of Nb where the formulas differ", "about": "These values are gathered from the members' own records, and the series may have further members that aren't given here. A pair of members is compared in the methods that have both. The methods disagree on it if two put it in opposite orders, each by more than any stated margin, and it's otherwise too close to tell if one is within that margin. Signs are counted likewise. A percentage is null where the mean size is within the margin. Agreement between methods doesn't show that they're right.", "quantities": [{"quantity": "the mean weak-field Hall coefficient at 295 K, for equal mean free paths, in 1e-10 m³/C", "methods_and_checks": ["Plane-wave PAW DFT, on perfect crystals at zero pressure, some of which may really be disordered, or stable only at another pressure or temperature. The main method is r²SCAN. Every method takes the main one's 0 K lattice. The transport is semiclassical, and the scattering isn't calculated: all states are assumed to have equal paths. The mean is a third of the Hall tensor's trace, and is negative for electrons. Our Hall coefficients missed their lab check, which was fixed beforehand for equal paths. In 15 nonmagnetic compounds at room temperature, two of them silicides and none an aluminide, the main method's differed from the measured ones by a median 59%, with one sign wrong, and 5 of 14 elements' signs were wrong too. For equal times the compounds' differed by 57%, with no sign wrong. With the phonons' own scattering they differed by 39%, with no sign wrong, in the 14 that gave a value. Most of the measurements are of films or were read off figures, and three doubtful ones were left out. Other studies of three of our worst misses, which we looked for only afterwards, differ from those used by up to tenfold and lie nearer to ours, so these figures may overstate our errors up to twofold."], "members": [{"member": "NbIr3 (Pm-3m)", "note": "In r²SCAN its bands' parts of the mean Hall coefficient for equal paths nearly cancel, so unequal scattering could change even its sign.", "r²SCAN": 0.733, "PBEsol": 1.03, "LAK": 0.444, "HSE06": 0.55, "r²SCAN with spin–orbit coupling": 0.686}, {"member": "NbIr (P4/mmm)", "note": "In HSE06 the program warned of a possible lower state, with a gap or unpaired spins, though true metals can get that warning too. None was searched for. Its lattice has imaginary harmonic phonons at 295 K in r²SCAN, PBEsol and RPBE, of up to 9.5i meV. Whether the real crystal keeps this structure wasn't calculated. In r²SCAN and RPBE the program warned that its phonons hadn't converged with their meshes.", "r²SCAN": 0.71, "PBEsol": 0.686, "LAK": 0.721, "HSE06": 0.722, "r²SCAN with spin–orbit coupling": 0.805}, {"member": "NbIr (Pmma)", "note": "In HSE06 the program warned of a possible lower state, with a gap or unpaired spins, though true metals can get that warning too. None was searched for.", "r²SCAN": 0.821, "PBEsol": 0.814, "LAK": 0.683, "HSE06": 0.755, "r²SCAN with spin–orbit coupling": 0.743}, {"member": "Nb3Ir (Pm-3n)", "note": "In HSE06 the program warned of a possible lower state, with a gap or unpaired spins, though true metals can get that warning too. None was searched for. The mean Hall coefficient's sign depends on the scattering: r²SCAN's for equal paths is the opposite of that for the phonons' own scattering in r²SCAN, and so may be wrong.", "r²SCAN": -1.25, "PBEsol": -1.26, "LAK": -0.248, "HSE06": 0.821, "r²SCAN with spin–orbit coupling": -0.781}], "agreement": {"margin": 0.05, "all methods": {"on_each_member's_sign": {"agree": 3, "disagree": 1}, "on_each_pair's_order": {"agree": 0, "disagree": 6}}, "PBEsol against r²SCAN": {"on_each_member's_sign": {"agree": 4, "disagree": 0}, "on_each_pair's_order": {"agree": 4, "disagree": 1, "too_close_to_tell": 1}, "mean_difference": 0.064, "mean_absolute_difference_as_percent_of_the_mean_size": 9.6, "mean_absolute_difference_in_changes_between_members_as_percent_of_their_mean_size": 15.5}, "LAK against r²SCAN": {"on_each_member's_sign": {"agree": 4, "disagree": 0}, "on_each_pair's_order": {"agree": 4, "disagree": 0, "too_close_to_tell": 2}, "mean_difference": 0.147, "mean_absolute_difference_as_percent_of_the_mean_size": 41.0, "mean_absolute_difference_in_changes_between_members_as_percent_of_their_mean_size": 64.5}, "HSE06 against r²SCAN": {"on_each_member's_sign": {"agree": 3, "disagree": 1}, "on_each_pair's_order": {"agree": 1, "disagree": 3, "too_close_to_tell": 2}, "mean_difference": 0.458, "mean_absolute_difference_as_percent_of_the_mean_size": 66.4, "mean_absolute_difference_in_changes_between_members_as_percent_of_their_mean_size": 109.7}, "r²SCAN with spin–orbit coupling against r²SCAN": {"on_each_member's_sign": {"agree": 4, "disagree": 0}, "on_each_pair's_order": {"agree": 4, "disagree": 1, "too_close_to_tell": 1}, "mean_difference": 0.11, "mean_absolute_difference_as_percent_of_the_mean_size": 19.6, "mean_absolute_difference_in_changes_between_members_as_percent_of_their_mean_size": 28.6}}}, {"quantity": "the mean weak-field Hall coefficient at 295 K, for equal relaxation times, in 1e-10 m³/C", "methods_and_checks": ["Plane-wave PAW DFT, on perfect crystals at zero pressure, some of which may really be disordered, or stable only at another pressure or temperature. The main method is r²SCAN. Every method takes the main one's 0 K lattice. The transport is semiclassical, and the scattering isn't calculated: all states are assumed to have equal times. The mean is a third of the Hall tensor's trace, and is negative for electrons. Our Hall coefficients missed their lab check, which was fixed beforehand for equal paths. In 15 nonmagnetic compounds at room temperature, two of them silicides and none an aluminide, the main method's differed from the measured ones by a median 59%, with one sign wrong, and 5 of 14 elements' signs were wrong too. For equal times the compounds' differed by 57%, with no sign wrong. With the phonons' own scattering they differed by 39%, with no sign wrong, in the 14 that gave a value. Most of the measurements are of films or were read off figures, and three doubtful ones were left out. Other studies of three of our worst misses, which we looked for only afterwards, differ from those used by up to tenfold and lie nearer to ours, so these figures may overstate our errors up to twofold."], "members": [{"member": "NbIr3 (Pm-3m)", "note": "In r²SCAN its bands' parts of the mean Hall coefficient for equal paths nearly cancel, so unequal scattering could change even its sign.", "r²SCAN": 3.28, "PBEsol": 3.0, "LAK": 3.4, "HSE06": 3.76, "r²SCAN with spin–orbit coupling": 3.28}, {"member": "NbIr (P4/mmm)", "note": "In HSE06 the program warned of a possible lower state, with a gap or unpaired spins, though true metals can get that warning too. None was searched for. Its lattice has imaginary harmonic phonons at 295 K in r²SCAN, PBEsol and RPBE, of up to 9.5i meV. Whether the real crystal keeps this structure wasn't calculated. In r²SCAN and RPBE the program warned that its phonons hadn't converged with their meshes.", "r²SCAN": 1.34, "PBEsol": 1.33, "LAK": 1.32, "HSE06": 1.27, "r²SCAN with spin–orbit coupling": 1.37}, {"member": "NbIr (Pmma)", "note": "In HSE06 the program warned of a possible lower state, with a gap or unpaired spins, though true metals can get that warning too. None was searched for.", "r²SCAN": 1.3, "PBEsol": 1.28, "LAK": 1.18, "HSE06": 1.17, "r²SCAN with spin–orbit coupling": 1.28}, {"member": "Nb3Ir (Pm-3n)", "note": "In HSE06 the program warned of a possible lower state, with a gap or unpaired spins, though true metals can get that warning too. None was searched for. The mean Hall coefficient's sign depends on the scattering: r²SCAN's for equal paths is the opposite of that for the phonons' own scattering in r²SCAN, and so may be wrong.", "r²SCAN": -0.042, "PBEsol": -0.303, "LAK": 0.319, "HSE06": 0.475, "r²SCAN with spin–orbit coupling": 0.342}], "agreement": {"margin": 0.05, "all methods": {"on_each_member's_sign": {"agree": 3, "disagree": 1}, "on_each_pair's_order": {"agree": 5, "disagree": 0, "too_close_to_tell": 1}}, "PBEsol against r²SCAN": {"on_each_member's_sign": {"agree": 3, "disagree": 0, "too_close_to_tell": 1}, "on_each_pair's_order": {"agree": 5, "disagree": 0, "too_close_to_tell": 1}, "mean_difference": -0.143, "mean_absolute_difference_as_percent_of_the_mean_size": 9.6, "mean_absolute_difference_in_changes_between_members_as_percent_of_their_mean_size": 10.5}, "LAK against r²SCAN": {"on_each_member's_sign": {"agree": 3, "disagree": 0, "too_close_to_tell": 1}, "on_each_pair's_order": {"agree": 5, "disagree": 0, "too_close_to_tell": 1}, "mean_difference": 0.0852, "mean_absolute_difference_as_percent_of_the_mean_size": 10.4, "mean_absolute_difference_in_changes_between_members_as_percent_of_their_mean_size": 15.8}, "HSE06 against r²SCAN": {"on_each_member's_sign": {"agree": 3, "disagree": 0, "too_close_to_tell": 1}, "on_each_pair's_order": {"agree": 5, "disagree": 0, "too_close_to_tell": 1}, "mean_difference": 0.199, "mean_absolute_difference_as_percent_of_the_mean_size": 20.1, "mean_absolute_difference_in_changes_between_members_as_percent_of_their_mean_size": 24.9}, "r²SCAN with spin–orbit coupling against r²SCAN": {"on_each_member's_sign": {"agree": 3, "disagree": 0, "too_close_to_tell": 1}, "on_each_pair's_order": {"agree": 5, "disagree": 0, "too_close_to_tell": 1}, "mean_difference": 0.0985, "mean_absolute_difference_as_percent_of_the_mean_size": 7.3, "mean_absolute_difference_in_changes_between_members_as_percent_of_their_mean_size": 12.4}}}, {"quantity": "the mean weak-field Hall coefficient at 295 K, for the phonons' own scattering, in 1e-10 m³/C", "methods_and_checks": ["Plane-wave PAW DFT, on perfect crystals at zero pressure, some of which may really be disordered, or stable only at another pressure or temperature. The main method is r²SCAN. The linearised Boltzmann equation was solved at 295 K, at each functional's own 0 K lattice and without spin–orbit coupling, with harmonic phonons and their couplings from density-functional perturbation theory. It leaves out thermal expansion, anharmonicity, defects and all other scattering. The mean is a third of the Hall tensor's trace, and is negative for electrons. Our Hall coefficients missed their lab check, which was fixed beforehand for equal paths. In 15 nonmagnetic compounds at room temperature, two of them silicides and none an aluminide, the main method's differed from the measured ones by a median 59%, with one sign wrong, and 5 of 14 elements' signs were wrong too. For equal times the compounds' differed by 57%, with no sign wrong. With the phonons' own scattering they differed by 39%, with no sign wrong, in the 14 that gave a value. Most of the measurements are of films or were read off figures, and three doubtful ones were left out. Other studies of three of our worst misses, which we looked for only afterwards, differ from those used by up to tenfold and lie nearer to ours, so these figures may overstate our errors up to twofold."], "members": [{"member": "NbIr3 (Pm-3m)", "r²SCAN": 5.98, "PBEsol": 5.46, "RPBE": 5.87}, {"member": "NbIr (P4/mmm)", "note": "In HSE06 the program warned of a possible lower state, with a gap or unpaired spins, though true metals can get that warning too. None was searched for. Its lattice has imaginary harmonic phonons at 295 K in r²SCAN, PBEsol and RPBE, of up to 9.5i meV. Whether the real crystal keeps this structure wasn't calculated. In r²SCAN and RPBE the program warned that its phonons hadn't converged with their meshes. There's no value in r²SCAN, PBEsol and RPBE."}, {"member": "Nb3Ir (Pm-3n)", "note": "In HSE06 the program warned of a possible lower state, with a gap or unpaired spins, though true metals can get that warning too. None was searched for.", "r²SCAN": 1.2}]}, {"quantity": "the transverse magnetoresistance at 295 K, in 10 T and for a path of 10 nm, in %", "methods_and_checks": ["Plane-wave PAW DFT, on perfect crystals at zero pressure, some of which may really be disordered, or stable only at another pressure or temperature. The main method is r²SCAN. Every method takes the main one's 0 K lattice. The transport is semiclassical, and the scattering isn't calculated: all states are assumed to have equal paths. It's a mean over three axes at right angles, and has no lab check."], "members": [{"member": "NbIr3 (Pm-3m)", "r²SCAN": 0.41, "PBEsol": 0.51, "LAK": 0.37, "HSE06": 0.4, "r²SCAN with spin–orbit coupling": 0.38}, {"member": "NbIr (P4/mmm)", "note": "In HSE06 the program warned of a possible lower state, with a gap or unpaired spins, though true metals can get that warning too. None was searched for. Its lattice has imaginary harmonic phonons at 295 K in r²SCAN, PBEsol and RPBE, of up to 9.5i meV. Whether the real crystal keeps this structure wasn't calculated. In r²SCAN and RPBE the program warned that its phonons hadn't converged with their meshes.", "r²SCAN": 0.41, "PBEsol": 0.42, "LAK": 0.41, "HSE06": 0.4, "r²SCAN with spin–orbit coupling": 0.42}, {"member": "NbIr (Pmma)", "note": "In HSE06 the program warned of a possible lower state, with a gap or unpaired spins, though true metals can get that warning too. None was searched for.", "r²SCAN": 2.4, "PBEsol": 2.4, "LAK": 2.3, "HSE06": 2.2, "r²SCAN with spin–orbit coupling": 2.4}, {"member": "Nb3Ir (Pm-3n)", "note": "In HSE06 the program warned of a possible lower state, with a gap or unpaired spins, though true metals can get that warning too. None was searched for.", "r²SCAN": 1.8, "PBEsol": 2.2, "LAK": 1.5, "HSE06": 1.3, "r²SCAN with spin–orbit coupling": 1.6}], "agreement": {"margin": 0.01, "all methods": {"on_each_member's_sign": {"agree": 4, "disagree": 0}, "on_each_pair's_order": {"agree": 5, "disagree": 1}}, "PBEsol against r²SCAN": {"on_each_member's_sign": {"agree": 4, "disagree": 0}, "on_each_pair's_order": {"agree": 5, "disagree": 0, "too_close_to_tell": 1}, "mean_difference": 0.128, "mean_absolute_difference_as_percent_of_the_mean_size": 10.2, "mean_absolute_difference_in_changes_between_members_as_percent_of_their_mean_size": 17.5}, "LAK against r²SCAN": {"on_each_member's_sign": {"agree": 4, "disagree": 0}, "on_each_pair's_order": {"agree": 5, "disagree": 0, "too_close_to_tell": 1}, "mean_difference": -0.11, "mean_absolute_difference_as_percent_of_the_mean_size": 8.8, "mean_absolute_difference_in_changes_between_members_as_percent_of_their_mean_size": 13.0}, "HSE06 against r²SCAN": {"on_each_member's_sign": {"agree": 4, "disagree": 0}, "on_each_pair's_order": {"agree": 5, "disagree": 0, "too_close_to_tell": 1}, "mean_difference": -0.18, "mean_absolute_difference_as_percent_of_the_mean_size": 14.3, "mean_absolute_difference_in_changes_between_members_as_percent_of_their_mean_size": 22.6}, "r²SCAN with spin–orbit coupling against r²SCAN": {"on_each_member's_sign": {"agree": 4, "disagree": 0}, "on_each_pair's_order": {"agree": 5, "disagree": 0, "too_close_to_tell": 1}, "mean_difference": -0.055, "mean_absolute_difference_as_percent_of_the_mean_size": 4.8, "mean_absolute_difference_in_changes_between_members_as_percent_of_their_mean_size": 9.0}}}]}